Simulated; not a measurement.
{"formula": "CuGaS2", "space_group": "I-42d", "property": "point defect", "of": {"defect": "Cu vacancy"}, "method": {"name": "r²SCAN supercell at one k-point, searched from several starting structures in PBEsol, corrected for its size, and set against HSE06's band edges", "program": "VASP 6.6.1, with our DFT code for the band edges and the permittivity, and pydefect 0.10.1 for the correction", "known_error": "This sort of defect wasn't checked systematically, but donors' levels deeper than 0.1 eV were 0.4 eV from measured ones on average, and anion vacancies' 0.6 eV; formation energies were 0.5 eV off for Schottky and Frenkel pairs, nearly all in halides, and a like calculation of neutral oxygen vacancies was 0.8 eV off."}, "notes": ["Charges from +1 to −1 were calculated, in a supercell of 48 atoms whose images lie 9.9 Å apart. There, at one mean-value k-point, away from Γ, VASP relaxed six defect structures with PBEsol, and then, with r²SCAN, the best at each charge that the defect held. A relaxation stops, often at its first step in the second functional, once it is predicted to gain under 4 meV more in the first or 8 meV in the second, and that gain is counted. One that runs out of steps may have up to 50 meV left. The size correction (after Kumagai and Oba) uses a static permittivity of 9.5 to 10.2 by axis.", "The remaining notes are on the crystal's structure and ground state.", "r²SCAN puts Cu's and Ag's filled d levels too high, so such a compound's gap is typically 0.6 to 1.1 eV too narrow, and can close."], "values": {"host_band_gap_eV": 2.15, "stable_charges": [0, -1], "transition_levels": [{"charges": "0/-1", "above_valence_band_eV": 0.09, "below_conduction_band_eV": 2.05, "kind": "shallow acceptor"}], "formation_energy_with_fermi_level_at_valence_band_top_eV": {"0": 0.53, "-1": 0.62}, "formation_energy_with_fermi_level_in_mid_gap_eV": -0.45, "growth_for_these_energies": {"favours_the_defect": "most", "chemical_potentials_from_elements_at_0_K_eV": {"Cu": -0.81}, "in_equilibrium_with": ["elemental S", "solid CuGa₅S₈ (structure by analogy)"]}, "opposite_growth": {"chemical_potentials_from_elements_at_0_K_eV": {"Cu": 0.0}, "in_equilibrium_with": ["elemental Cu"], "adds_to_formation_energy_eV": 0.81}}, "structure": {"cell": {"a": 5.319, "c": 10.511}, "sites": [["Cu", "4a", 0, 0, 0], ["Ga", "4b", 0, 0, 0.5], ["S", "8d", 0.25, 0.25, 0.125]], "relaxed_in": "r²SCAN", "starting_structure": "a measured one from the Crystallography Open Database"}, "ground_state": {"method": "r²SCAN", "program": "our DFT code", "energy_above_hull_meV_per_atom": 0, "magnetic_order": "none"}, "notes_on_the_results": {"notes": ["Aligned by the mean electrostatic potential, HSE06's valence-band top lies 0.71 eV below r²SCAN's, and its conduction-band bottom 0.18 eV above r²SCAN's, whose gap is 1.25 eV with the supercell's settings. Unless it is said below, a deep level stays put while those edges move, so its depth changes by that edge's shift.", "The level (0/−1) is shallow: no deeper state of its hole was found by a search that began in PBEsol, and a hydrogen-like model with a calculated band mass of 0.64 free-electron masses binds it by roughly 0.092 eV.", "At a charge of −1, its 4 nearest S (at first 2.29 Å away) move about 0.05 Å inwards.", "With the Fermi level less than 1.52 eV below the conduction-band bottom its energy is below zero, so it would form until it had pushed the Fermi level back."]}, "run_times": {"this_property": ["Our DFT code, r²SCAN single point (8 atoms, 75 k-points): 6 s on 4 vCPUs (AMD EPYC).", "Our DFT code, HSE06 single point (8 atoms, 5×5×5 k-mesh): 29 s on 16 vCPUs (AMD EPYC).", "Our DFT code, r²SCAN single point with band energies (8 atoms, 147 k-points, bands at 4 k-points): 5 s on 4 vCPUs (AMD EPYC).", "Our DFT code, r²SCAN DFPT Γ-point phonons, permittivity and Born charges with their ground state (8 atoms, 147 k-points, 147-point k-mesh for the density and further k-points of its own for the field's response): 31 s on 16 vCPUs (AMD EPYC).", "pydefect, finite-size charge corrections, 5 runs: 2 to 3 s each on 4 vCPUs (AMD EPYC), summing to 11 s.", "Its runs, timed or not, include those on the perfect crystal, and any on an element, but not those behind its hull of competing phases."]}}